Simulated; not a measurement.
{"formula": "Zr3PtCu2Al3", "space_group": "P-62m", "property": "optical response and colour of a metal", "method": {"name": "r²SCAN", "program": "dft", "known_error": "In our tests on 21 metals, its reflectance near 633 nm missed the measured one by 4 percentage points in the median, but by 19 to 28 in copper, TiN and AuAl₂, and in an earlier test by 38 in VN."}, "notes": ["The spectrum is that of independent particles, without local fields or spin–orbit coupling. The free electrons' damping isn't calculated, but taken as 0.1 eV. The transitions between bands are smeared by 0.1 eV, and their lifetimes, which would smooth peaks and dips, are left out.", "A reflectance is a flat surface's at normal incidence, and the colour is that of its mirror reflection in daylight. They and ε are means over polarisations. The film is free-standing and has that mean ε, and the sunlight is AM1.5G. The sphere is far smaller than the wavelength, and a value for a range is a mean over photon energy.", "r²SCAN puts the filled d bands of Cu too high, so any transitions from them begin too low, in a true metal by some tenths of an eV.", "The lowest plasmon is taken as the first energy at which ε₁ rises through zero with an ε₂ under 2, or under 5 if that zero is sharp. The strongest peak of energy loss can lie far higher. Over 8 eV ε₁ often grazes zero, so the plasmon can be many eV wide, and another zero could have counted. Its energy hasn't been tested against measurement."], "structure": {"cell": {"a": 6.594, "c": 4.047}, "sites": [["Zr", "3f", 0.421, 0, 0], ["Pt", "1a", 0, 0, 0], ["Cu", "2d", "1/3", "2/3", 0.5], ["Al", "3g", 0.7504, 0, 0.5]], "relaxed_in": "r²SCAN", "starting_structure": "a calculated one from the Open Quantum Materials Database"}, "values": {"unscreened_plasma_energy_of_free_electrons_eV": 2.53, "least_unscreened_plasma_energy_over_polarisations_eV": 1.97, "polarisation_of_plasmon_and_onset": "along c", "lowest_plasmon_eV": 16.27, "interband_onset_eV": null, "reflectance_percent": {"450 nm": 52, "550 nm": 53, "633 nm": 54, "650 nm": 54}, "permittivity_at_633_nm": {"ε1": 1.5, "ε2": 21}, "interband_ε2": {"0.5 eV": 38, "0.75 eV": 41, "1 eV": 34, "1.25 eV": 34, "1.5 eV": 25, "2 eV": 21, "3 eV": 12, "5 eV": 10}, "colour_CIELAB": {"L*": 77, "a*": 2, "b*": 1, "C*": 2}, "sunlight_absorbed_by_an_opaque_piece_percent": 45, "daylight_through_a_10_nm_film_percent": 23, "width_of_hyperbolic_range_eV": 0.0, "absorption_of_a_small_sphere_in_water_um2_per_um3": {"400 to 700 nm": 15, "700 to 1350 nm": 5.0}, "mean_interband_ε2_from_800_to_2500_nm": 35}, "ground_state": {"method": "r²SCAN", "program": "dft", "energy_above_hull_meV_per_atom": 0, "magnetic_order": "none"}, "notes_on_the_results": {"notes": ["The free electrons' plasma energy is 2.53 eV (2.0 across c and 3.4 along c). The plasmon is given for light polarised along c, where the crystal conducts best. That polarisation's ε₁ first rises through zero at 1.47 eV, but with an ε₂ of 13 that is too damped to count as a plasmon. The lowest zero that is sharp, or has little loss, is the plasmon at 16.27 eV.", "Up to 8 eV, the mean ε₂ of the transitions between bands has a local peak of 12 at 5.7 eV. For light polarised along c, the ε₂ of the transitions between bands is already over 1 at 0.3 eV, the lowest energy that is looked at, so no onset is given. A clear window, in which it stays under 1 just above the plasmon, is looked for only where the plasmon lies under 5 eV.", "At 633 nm, by axis, ε is −2.1 + 24i across c and 8.6 + 16i along c. Depending on the polarisation, it reflects 58% across c and 45% along c, a contrast of 13 points.", "Between 0.5 and 5 eV, a small sphere of it in water absorbs with its most prominent peak at 3.92 eV, where its cross-section for each volume is 39 μm² per μm³ and ε is 0.02 + 7.7i for the polarisation that absorbs most. The sphere's plasmon needs ε₁ near −3.5 and a small ε₂.", "From 2.60 eV to 3.91 eV, ε₁ is negative for one polarisation and positive for another, and that is the widest of several such stretches. But to count as hyperbolic it has to be larger in size than ε₂ in both, and no such range is 0.05 eV wide. Within that stretch it comes nearest at 3.03 eV, where ε is −3.7 + 12i across c and 3.3 + 10i along c."]}, "run_times": {"this_property": ["r²SCAN single point with independent-particle optics (9 atoms, 539 k-points, 66 empty bands, k·p interpolation between the k-points): 35 min on 4 vCPUs (AMD EPYC)."]}}